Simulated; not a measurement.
{"fragment": "CHOH", "formula": "CH2O", "covered_by": "PhEt*, 2 in the cell, or 1.2 a nm²", "abbreviations": {"PhEt": "ethylbenzene, C8H10"}, "face": "Mo(321)", "about": "Part of a network of reactions for the thermal atomic layer deposition of Mo on itself. The slab was cut from the crystal at rev-vdW-DF2's lattice (a = 3.149 Å), and is 8.2 Å thick, with its lowest 45% of atoms held. It has narrow (110) terraces, between close-packed steps. In rev-vdW-DF2's tests of this slab with Cl, CO and an adatom, a finer k-mesh than the energies' moved an energy of adsorption by up to 0.02 eV (0.9%), a wider cell (where the site was the same) by 0.010 eV (0.5%), and more held layers by 0.007 eV (0.4%), where the percentages are of those energies' mean size.", "method": "Plane-wave PAW DFT in our DFT code. rev-vdW-DF2 made the structures and vibrations, from starts that learned potentials proposed, and r²SCAN+rVV10, optB88-vdW and RPBE are single points on those structures. optB88-vdW is close kin to rev-vdW-DF2, so their agreement shows little. RPBE has no dispersion, so it binds large fragments too weakly, to the slab and to each other. A star marks what is adsorbed. Energies are electronic, with no zero-point energy unless they say so. PET-MAD ran with D3 dispersion. The slab is Mo99, with its lowest 45 atoms held, in a cell of 1.67 nm² by 27.5 Å, with a dipole correction. Its k-mesh is 2×2 shifted for structures and 2×2 shifted for energies, which are extrapolated from a Gaussian smearing of 0.2 eV. Each energy had a search for lower electronic states. rev-vdW-DF2's also tested for a magnet, and the other methods have spin only where it found one. In a bond or a structure the slab's atoms are marked (s) and the layer's (l), and z is from the slab's highest atom under the layer alone. Atoms count as bonded within 1.22 times the sum of their covalent radii plus 0.1 Å, and hollows of different stacking aren't told apart. Wavenumbers are with the slab held still, so by the reduced mass the stretch of a bond to one of its atoms is too low, by up to about half where that atom is much the lighter. The layer is held still too, so the stretch of a heavy atom's bond to one of its light atoms can be several times too low. The layer's copies are spectators, and whatever the equation names is added to them. Every structure has that same count, which stay whole on the slab but are arranged anew, and its energy is taken against the layer alone, as its own search arranged it, which needn't be the lowest way. What is added can squeeze the spectators into the rest of a small cell, which can cost more than on a wide face at this coverage. Only a metal atom that is added, bare or in a complex, may bond to spectators, and not if one of its ligands is their like. Any other bond to one counts as another species, and so as another step. Whether such a layer would form, or last at a process's temperature, isn't tested here.", "the_layer_alone_in_rev-vdW-DF2": {"copies_by_their_bonds": {"C to 1 Mo (×2); C to 2 Mo (×4)": 1, "C to 1 Mo (×3); C to 2 Mo (×4); H to 1 Mo": 1}}, "known_errors": ["Against 9 binding energies of H, O and small molecules on Ru, Rh and Ir, derived from measurements, the mean absolute error was 0.33 eV (29% of the mean size) in rev-vdW-DF2, 0.49 (43%) in r²SCAN+rVV10, 0.33 (29%) in optB88-vdW and 0.29 (25%) in RPBE. In rev-vdW-DF2, all of them were too strong. RPBE's error is mostly that of NH₃ and two alkanes, which it binds too weakly or not at all. In rev-vdW-DF2, 7 differences between them of over 0.2 eV (0.61 on average) were 25% off, and 100% had the right sign. So rev-vdW-DF2 missed our pass mark (0.2 eV and 25%, with differences under 50% off and 85% right in sign). Trends between faces are barely tested. No measured case had a halogen, a precursor or a large ligand, or was on Mo or a compound.", "That check is of clean faces. Among spectators only two values were checked, water's binding among O on Ru and CO's barrier to burning among O on Rh (with 0.44 of a layer, against the measured 0.5), and the mean absolute error was 0.18 eV (20% of the mean size) in rev-vdW-DF2, 0.33 (37%) in r²SCAN+rVV10, 0.18 (21%) in optB88-vdW and 0.27 (30%) in RPBE. These are too few for a pass.", "A lower arrangement may exist. A fragment that is no step's reactant has seldom had such a start.", "Of 161 random states and tops on covered faces, a search twice as long from another seed found one lower by over 0.1 eV for 29 (18%), by 1.12 eV at most, and only a higher one for 25. It found one for 1 of the 2 that had none.", "In 14 random cases with no spin in the narrower cells, VASP's r²SCAN+rVV10 gave the saddles' heights over their two ends within 0.008 eV of this program's on average (1.0% of their mean size), and 0.04 eV at worst."], "search": "The learned potential PET-MAD relaxed 65 starts, and then 32 changes to the lowest. Some were set aside, as it broke up (2 starts). Another learned potential relaxed the lowest again. DFT relaxed 4 of the proposed structures.", "reaction": "CH4(g) + H2O(g) → CHOH* + 2 H2(g)", "its_energy_eV": {"covered": {"rev-vdW-DF2": 0.88, "r²SCAN+rVV10": 0.95, "optB88-vdW": 0.86, "RPBE": 1.56, "range": "0.70 eV, 66% of their mean size (0.09 eV without RPBE)", "signs": "agree"}, "clean": {"rev-vdW-DF2": 0.91, "r²SCAN+rVV10": 1.03, "optB88-vdW": 0.93, "RPBE": 1.73}}, "rise_from_the_clean_face_eV": {"rev-vdW-DF2": -0.03, "r²SCAN+rVV10": -0.08, "optB88-vdW": -0.07, "RPBE": -0.17, "range": "0.14 eV, of values near zero (0.05 eV without RPBE)", "signs": "too near zero to tell"}, "in_rev-vdW-DF2": {"bonded": "C to 2 Mo; O to 1 Mo", "bonded_on_the_clean_face": "C to 3 Mo; O to 1 Mo", "bonds_to_the_slab_Å": {"C1–Mo(s)": [2.08, 2.2], "O3–Mo(s)": [2.32]}, "own_bonds_Å": {"C1–H2": 1.1, "C1–O3": 1.45, "O3–H4": 0.99}, "bader_charge_e": -0.71, "bader_charges_e": {"C1": -0.21, "H2": 0.03, "O3": -1.06, "H4": 0.53}, "work_function_eV": {"the_layer_alone": 3.6, "with_it": 3.66}, "wavenumbers_cm-1": "101 169 240 319 502 618 656 892 1091 1274 2952 3217", "to_the_nearest_spectators_Å": ["H4–H(l) 2.97", "C1–H(l) 3.45"], "structure_Å": "C1 0.00 0.00 1.57; H2 0.23 -0.65 2.43; O3 -1.34 0.51 1.79; H4 -1.47 1.31 1.23; Mo(s) -1.19 -0.93 -0.02; Mo(s) 1.25 0.45 -0.04; H(l) -1.72 4.15 2.07; H(l) 2.73 2.09 1.85"}, "notes": ["Some of the clean face's values are from a cell of another width."], "run_times": ["a search for a fragment's layers with the learned potential PET-MAD (225 atoms): 5,498 s on 16 vCPUs (AMD EPYC).", "anneals by molecular dynamics, and relaxations with a learned potential, and not DFT (135 atoms): 91 s on one shared H100.", "relaxations with a learned potential, and not DFT, 2 runs (135 to 139 atoms): 1 to 2 s each on one shared H100.", "rev-vdW-DF2 relaxation of a slab in our DFT code, 8 runs (135 to 139 atoms): 321 to 758 s each on 16 vCPUs (AMD EPYC, Intel Xeon).", "rev-vdW-DF2 single point on a slab in our DFT code, with a search for lower electronic states, 3 runs (135 to 139 atoms): 79 to 996 s each on 16 vCPUs (AMD EPYC, Intel Xeon).", "a search for a fragment's poses with the learned potential PET-MAD (103 atoms): 272 s on 16 vCPUs (Intel Xeon).", "a search for a fragment's poses among spectators with the learned potential PET-MAD (139 atoms): 654 s on 16 vCPUs (Intel Xeon).", "r²SCAN+rVV10 single point on a slab in our DFT code, with a search for lower electronic states, 2 runs (135 to 139 atoms): 287 to 502 s each on 16 vCPUs (AMD EPYC).", "optB88-vdW single point on a slab in our DFT code, with a search for lower electronic states, 2 runs (135 to 139 atoms): 71 to 86 s each on 16 vCPUs (AMD EPYC).", "RPBE single point on a slab in our DFT code, with a search for lower electronic states, 2 runs (135 to 139 atoms): 60 to 264 s each on 16 vCPUs (AMD EPYC, Intel Xeon).", "rev-vdW-DF2 force constants of an adsorbate by finite differences in our DFT code (139 atoms): 827 s on 16 vCPUs (AMD EPYC)."]}